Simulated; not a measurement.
{"formula": "Pd5Ag2Au4", "space_group": "P-1", "property": "Bader charges", "method": {"name": "r²SCAN, with Bader's analysis of the density", "program": "our DFT code", "known_error": "In our tests on over 100 crystals, our DFT code's and VASP's mean charges of an element differed by 0.01 e in the median, and by about 0.3 e at most, in perchlorates, where our DFT code's match a calculation with all the electrons."}, "notes": ["A Bader charge is not an oxidation state: in a salt it's usually smaller, and in an alloy it also counts how the atoms share the space.", "Our own script averages the atoms' charges, and gives any maximum of the density on a bond between two like atoms of a non-metal or metalloid to those atoms.", "Electrons between the atoms, as in an electride, count as an atom's unless the density has a maximum there.", "The values leave out spin–orbit coupling."], "values": {"mean_charges_e": {"Pd": 0.02, "Ag": 0.23, "Au": -0.14}, "mean_basin_volumes_Å3": {"Pd": 15.6, "Ag": 15.0, "Au": 17.7}}, "structure": {"cell": {"a": 4.914, "b": 4.942, "c": 7.5, "alpha": 89.78, "beta": 83.9, "gamma": 80.2}, "sites": [["Pd", "1a", 0, 0, 0], ["Pd", "2i", 0.2712, 0.4516, 0.9101], ["Pd", "2i", 0.3639, 0.2728, 0.5467], ["Ag", "2i", 0.0922, 0.8148, 0.6357], ["Au", "2i", 0.1831, 0.6356, 0.2702], ["Au", "2i", 0.4598, 0.0909, 0.1823]], "relaxed_in": "r²SCAN", "starting_structure": "a calculated one from the Alexandria database"}, "ground_state": {"method": "r²SCAN", "program": "our DFT code", "energy_above_hull_meV_per_atom": 0, "magnetic_order": "none"}, "run_times": {"this_property": ["Our DFT code, r²SCAN single point with Bader charges (11 atoms, 540 k-points): 31 s on 16 vCPUs (AMD EPYC)."]}}